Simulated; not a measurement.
{"formula": "Cu6SnWS8", "space_group": "F-43m", "property": "piezoelectric response", "method": {"name": "r²SCAN, from the Berry phases and stresses of strained cells, the Born charges and the vibrations at Γ, at 0 K", "program": "dft", "known_error": "In our tests of r²SCAN on three crystals like wurtzite, d₃₃ was 2 to 20% from the measured one, and a soft crystal's coefficients, or those whose electrons' and atoms' parts largely cancel, can be much further off."}, "notes": ["The coefficients are the independent ones of one domain, in Voigt's notation, with x along a and y in the plane of a and b. e is for a held strain, and d for a free crystal.", "The values leave out spin–orbit coupling.", "The remaining notes are on the crystal's structure and ground state.", "r²SCAN puts Cu's and Ag's filled d levels too high, so such a compound's gap is typically 0.6 to 1.1 eV too narrow, and can close."], "caution": "Some of these results are doubtful; see the notes after them.", "structure": {"cell": {"a": 10.808}, "sites": [["Cu", "24f", 0.2515, 0, 0], ["Sn", "4c", 0.25, 0.25, 0.25], ["W", "4a", 0, 0, 0], ["S", "16e", 0.3803, 0.3803, 0.3803], ["S", "16e", 0.8795, 0.8795, 0.8795]], "relaxed_in": "r²SCAN", "starting_structure": "a calculated one from the Materials Cloud three-dimensional crystals database, as copied in the data set Massive Atomic Diversity"}, "values": {"largest_longitudinal_e_C_per_m2": 0.04, "largest_longitudinal_d_pC_per_N": 0.7, "largest_shear_d_pC_per_N": 1.1, "size_of_hydrostatic_d_pC_per_N": 0.0, "largest_longitudinal_g_mV_m_per_N": 8.9, "largest_thickness_coupling_k2_percent": 0.0, "largest_shear_thickness_coupling_k2_percent": 0.1, "largest_clamped_film_e31f_C_per_m2": 0.04, "largest_harvesting_figure_GPa": 0.0, "e_C_per_m2": {"e14": 0.04}, "d_pC_per_N": {"d14": 1.1}, "elastic_constants_GPa": {"C11": 86.4, "C12": 52.2, "C44": 32.6}}, "ground_state": {"method": "r²SCAN", "program": "dft", "energy_above_hull_meV_per_atom": 0, "magnetic_order": "none"}, "notes_on_the_results": {"notes": ["The longitudinal e is largest in size along [111], at +0.04 C/m². Of that, −0.23 comes from the electrons with the atoms held, and +0.27 from the atoms' shifts, to which the vibration at 253 cm⁻¹ (78% S and 19% Cu, by kinetic energy) gives +0.16.", "A plate's most nearly longitudinal thickness vibration has a coupling k² of under 0.1%, however the plate is cut. A shear thickness vibration's k² is up to 0.1%, with the normal along [110]. Its motion is along (x, y, z) = (0.00, 0.00, 1.00), with an e of 0.04 C/m² in size and a stiffness at zero field of 32.6 GPa. The static permittivity along that normal is 8.4.", "In a film that its substrate holds in the plane, the transverse coefficient e₃₁,f, which is the charge on its faces for a stretch in the plane, is up to 0.04 C/m² in size, with the film's normal along (x, y, z) = (0.55, 0.55, 0.62). The harvesting figure e₃₁,f²/ε is under 0.1 GPa.", "In size, the largest longitudinal d is 0.7 pC/N, along [111]. The largest voltage coefficient g of a plate with electrodes on its faces, which is d over the free crystal's permittivity, both along its normal, is 8.9 mV m/N, along [111]. The largest shear coefficient of any cut is 1.1 pC/N in size, with the field along [001], and the shear in the plane normal to the field. The crystal isn't polar, so an equal pressure on all sides gives no polarisation.", "No total e here reaches 0.1 C/m², and two programs' values can differ by 0.02 C/m², so e and the figures that follow from it are rough.", "The remaining notes are on the crystal's structure and ground state.", "Learned potentials relaxed some other structures of this formula and put them higher, and DFT didn't calculate them, so one may still be lower."]}, "run_times": {"this_property": ["r²SCAN DFPT Γ-point phonons, permittivity and Born charges with their ground state (16 atoms, 5×5×5 k-mesh, further k-points of its own for the field's response): 98 s on 16 vCPUs (AMD EPYC).", "r²SCAN single point with Berry-phase polarisation (16 atoms, 6×6×6 k-mesh): 80 s on 4 vCPUs (AMD EPYC).", "r²SCAN single point with Berry-phase polarisation, 2 runs (16 atoms, 6×6×6 k-mesh): 56 to 72 s each on 16 vCPUs (AMD EPYC).", "Together these used 66 vCPU-minutes."]}}